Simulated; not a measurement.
{"fragment": "Co(cyclo[C(CHCH3)CHCHCHCH])(EtCp)", "formula": "CoC14H17", "abbreviations": {"EtCp": "ethylcyclopentadienyl, C7H9"}, "face": "CoSi₂(111)", "about": "Part of a network of reactions for the thermal atomic layer deposition of CoSi2 on itself. The slab was cut from the crystal at rev-vdW-DF2's lattice (a = 5.349 Å), and is 10.7 Å thick, with its lowest 50% of atoms held and Si outermost. In rev-vdW-DF2 it had the lowest surface energy of 18 endings of 9 low-index faces that aren't polar, each in its smallest cell, at chemical potentials midway between those of the film's equilibria with its two neighbouring solids. In rev-vdW-DF2's tests of this slab with Cl, CO and an adatom, a finer k-mesh than the energies' moved an energy of adsorption by up to 0.02 eV (1.6%), a wider cell (where the site was the same) by 0.01 eV (1.2%), and more held layers by 0.09 eV (7.5%), where the percentages are of those energies' mean size.", "method": "Plane-wave PAW DFT. rev-vdW-DF2 made the structures and vibrations, from starts that learned potentials proposed, and r²SCAN+rVV10, optB88-vdW and RPBE are single points on those structures. optB88-vdW is close kin to rev-vdW-DF2, so their agreement shows little, and RPBE has no dispersion, so it binds large fragments too weakly. A star marks what is adsorbed. Each fragment is alone in its cell on a clean face, where a film that grows is crowded and rough. Energies are electronic, with no zero-point energy unless they say so. The slab is Co48Si96, with its lowest 72 atoms held, in a cell of 1.49 nm² by 30 Å, with a dipole correction. Its k-mesh is 2×2 shifted for structures and 3×3 shifted for energies, which are extrapolated from a Gaussian smearing of 0.2 eV. Each energy had a search for lower electronic states. rev-vdW-DF2's also tested for a magnet, and the other methods have spin only where it found one. Free molecules and solids were relaxed in rev-vdW-DF2 too, in cells and meshes of their own, and each method has one cutoff for them and the slab. Atoms count as bonded within 1.22 times the sum of their covalent radii plus 0.1 Å, and hollows of different stacking aren't told apart. Wavenumbers are with the slab held still, so by the reduced mass the stretch of a bond to one of its atoms is too low, by up to about half where that atom is much the lighter.", "search": "The learned potential PET-MAD relaxed 112 starts, which were made by docking it at random sites. It then tried 96 changes to the lowest. Another learned potential relaxed 144 more starts. DFT relaxed 4 of the proposed structures.", "known_errors": ["Against 9 binding energies of H, O and small molecules on Ru, Rh and Ir, derived from measurements, the mean absolute error was 0.33 eV (29% of the mean size) in rev-vdW-DF2, 0.49 (43%) in r²SCAN+rVV10, 0.33 (29%) in optB88-vdW and 0.29 (25%) in RPBE. In rev-vdW-DF2, all of them were too strong. RPBE's error is mostly that of NH₃ and two alkanes, which it binds too weakly or not at all. In rev-vdW-DF2, 7 differences between them of over 0.2 eV (0.61 on average) were 25% off, and 100% had the right sign. So rev-vdW-DF2 missed our pass mark (0.2 eV and 25%, with differences under 50% off and 85% right in sign). Trends between faces are barely tested. No measured case had a halogen, a precursor or a large ligand, or was on Mo or a compound.", "In all 26 whole reactions that were checked against tabulated enthalpies (of metal halides, carbonyls and RuO₄), all four methods put the way from the gaseous precursor to the film too far uphill, by a mean 1.6 to 1.9 eV a molecule (47% to 57% of the mean size). Their spread doesn't show this error, and how it's shared among the steps is unknown.", "A random 75 early fragments were searched again, about three times as hard and from another seed. In rev-vdW-DF2 that found a state over 0.1 eV lower (3% of a mean formation energy) in 6 of them, by at most 0.8 eV. The larger ones among them had had about 50 to 65 starts on PET-MAD, where later ones have 112."], "first_starts_that_became_something_else_on_PET-MAD": {"Co(cyclo[C(CHCH3)CCHCHCH])(EtCp)* + H*": 2, "Co(cyclo[CCH(CH3)CHCHCHCH])(EtCp)*": 1, "Co(EtCp)* + cyclo[C(CHCH3)CHCHCHCH]*": 1, "Co([CH3][CH]1[C]2[CH][CH][CH]1[CH]2)(EtCp)*": 1}, "formation_energy_eV": {"reaction": "Co(solid) + 14 CH4(g) → Co(cyclo[C(CHCH3)CHCHCHCH])(EtCp)* + 19.5 H2(g)", "rev-vdW-DF2": 13.05, "r²SCAN+rVV10": 14.72, "optB88-vdW": 12.95, "RPBE": 16.56, "range": "3.61 eV, 25% of their mean size (1.77 eV without RPBE)", "signs": "agree"}, "in_rev-vdW-DF2": {"bonded": "C to 1 Si", "bonds_to_the_slab_Å": {"C22–Si(s)": [2.0]}, "own_bonds_Å": {"C2–C6": 1.53, "Co1–C9": 2.06, "C6–C9": 1.5, "Co1–C10": 2.04, "C9–C10": 1.44, "Co1–C12": 2.05, "C10–C12": 1.43, "Co1–C14": 2.05, "C12–C14": 1.43, "Co1–C16": 2.05, "C9–C16": 1.44, "C14–C16": 1.43, "C18–C22": 1.53, "Co1–C24": 2.09, "C22–C24": 1.47, "Co1–C25": 2.05, "C24–C25": 1.44, "Co1–C27": 2.02, "C25–C27": 1.43, "Co1–C29": 2.03, "C27–C29": 1.43, "Co1–C31": 2.06, "C24–C31": 1.44, "C29–C31": 1.43}, "bader_charge_e": -0.05, "bader_charges_e": {"Co1": 0.69, "C2": 0.03, "C6": 0.07, "C9": -0.08, "C10": -0.11, "C12": -0.1, "C14": -0.1, "C16": -0.11, "C18": 0.02, "C22": -0.47, "C24": -0.06, "C25": -0.12, "C27": -0.1, "C29": -0.09, "C31": -0.1}, "work_function_eV": {"clean": 5.15, "with_it": 3.28}, "largest_move_of_a_slab_atom_Å": 0.11, "structure_Å": "Co1 0.00 0.00 4.44; C2 1.23 -3.66 4.20; H3 0.78 -3.25 3.29; H4 0.46 -4.23 4.74; H5 2.01 -4.37 3.89; C6 1.83 -2.56 5.08; H7 2.66 -2.06 4.55; H8 2.28 -3.02 5.98; C9 0.85 -1.52 5.54; C10 1.20 -0.22 6.07; H11 2.21 0.17 6.16; C12 -0.01 0.46 6.43; H13 -0.07 1.47 6.83; C14 -1.11 -0.39 6.12; H15 -2.16 -0.15 6.23; C16 -0.58 -1.60 5.57; H17 -1.16 -2.44 5.19; C18 -2.96 -1.55 2.69; H19 -3.59 -0.70 2.39; H20 -2.88 -1.54 3.79; H21 -3.49 -2.47 2.39; C22 -1.58 -1.49 2.04; H23 -1.05 -2.45 2.14; C24 -0.74 -0.38 2.51; C25 0.71 -0.34 2.54; H26 1.36 -1.18 2.31; C27 1.13 0.93 3.04; H28 2.16 1.25 3.18; C29 -0.05 1.70 3.32; H30 -0.07 2.72 3.71; C31 -1.19 0.90 3.00; H32 -2.23 1.19 3.14; Si(s) -1.70 -1.33 0.05"}, "run_times": ["a search for a fragment's poses with the learned potential PET-MAD (176 atoms): 2,260 s on 16 vCPUs (AMD EPYC).", "relaxations with a learned potential, and not DFT (176 atoms): 45 s on one shared H100.", "rev-vdW-DF2 relaxation of a slab, 5 runs (144 to 176 atoms): 66 to 657 s each on 16 vCPUs (AMD EPYC).", "rev-vdW-DF2 single point on a slab, with a search for lower electronic states, 3 runs (144 to 176 atoms): 41 to 797 s each on 16 vCPUs (AMD EPYC).", "r²SCAN+rVV10 single point on a slab, with a search for lower electronic states, 2 runs (144 to 176 atoms): 256 to 359 s each on 16 vCPUs (AMD EPYC).", "optB88-vdW single point on a slab, with a search for lower electronic states, 2 runs (144 to 176 atoms): 76 to 83 s each on 16 vCPUs (AMD EPYC).", "RPBE single point on a slab, with a search for lower electronic states, 2 runs (144 to 176 atoms): 65 to 93 s each on 16 vCPUs (AMD EPYC, Intel Xeon).", "rev-vdW-DF2 force constants of an adsorbate by finite differences in the DFT code, 6 runs (176 atoms): 841 to 4,380 s each on 16 vCPUs (AMD EPYC, Intel Xeon)."]}